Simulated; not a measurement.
{"formula": "Sc2Ga9Al", "space_group": "P4/mmm", "property": "orbital make-up of the electronic states", "method": {"name": "r²SCAN, with Löwdin's projections of the states", "program": "our DFT code", "known_error": "In our tests on 61 crystals, our DFT code and VASP agreed within 0.05 eV on a centre and 1 point on a share nine times in ten, but another choice of orbitals often changes a share by 10 to 60% of itself, and typically moves a centre by 0.1 eV, or by 0.3 for an early metal's d and 0.7 for a metal's p."}, "notes": ["Our DFT code projects the states on free atoms' orbitals, made orthogonal by Löwdin's method, and our own script averages over energy, so counts and shares are approximate.", "A shell's centre is the mean energy of the middle 80% of its filled states, over all its element's atoms, and its marks are the means around their 10% and 90% points. Its count includes its share of the bonds, so a formally empty shell has one too.", "Energies are from the Fermi level, and states are counted down to −17 eV. A shell may have gaps between its marks, so its centre is a mean and needn't be a level. Weight in a distant band can pull a mark far out, and the centre too.", "Densities of states are of both spins, and are converged to about 5%, except beside narrow peaks and in dips. Those at the Fermi level are averaged over about 0.1 eV, so beside a steep edge they take in its tail.", "The rest of the states lies in shells that aren't named, such as most elements' outer s, or in no orbital, as between the atoms. Most metals' empty p shells aren't projected on, so their neighbours' counts and shares take in part of that weight.", "The d shell of Sc is wide enough to take in part of the neighbours' states, so its weight in the filled states and at the Fermi level can be too high."], "structure": {"cell": {"a": 4.066, "c": 12.377}, "sites": [["Sc", "2g", 0, 0, 0.3367], ["Ga", "1c", 0.5, 0.5, 0], ["Ga", "2e", 0, 0.5, 0.5], ["Ga", "2h", 0.5, 0.5, 0.3345], ["Ga", "4i", 0, 0.5, 0.1637], ["Al", "1a", 0, 0, 0]], "relaxed_in": "r²SCAN", "starting_structure": "a calculated one from the Alexandria database"}, "values": {"filled_shells": {"Sc 3d": {"electrons_per_atom": 2.1, "centre_eV": -2.29, "lower_mark_eV": -6.3, "upper_mark_eV": -0.4}, "Ga 4s": {"electrons_per_atom": 1.1, "centre_eV": -6.06, "lower_mark_eV": -10.2, "upper_mark_eV": -1.5}, "Ga 4p": {"electrons_per_atom": 2.0, "centre_eV": -4.07, "lower_mark_eV": -9.0, "upper_mark_eV": -0.9}, "Al 3p": {"electrons_per_atom": 1.7, "centre_eV": -5.38, "lower_mark_eV": -10.2, "upper_mark_eV": -1.3}}, "states_at_the_fermi_level_per_eV_per_atom": 0.44, "mean_states_per_eV_per_atom_in_ranges_from_the_fermi_level": {"−1.5 to 0 eV": 0.37, "−0.3 to 0 eV": 0.39, "0 to 0.3 eV": 0.4, "0 to 1.5 eV": 0.43}, "shares_at_the_fermi_level_percent": {"Ga 4p": 44, "Sc 3d": 25, "Ga 4s": 19, "Al 3p": 4, "the rest": 8}, "states_at_the_fermi_level_per_eV_per_atom_of_its_element": {"Sc 3d": 0.66, "Ga 4s": 0.11, "Ga 4p": 0.26, "Al 3p": 0.2}}, "ground_state": {"method": "r²SCAN", "program": "our DFT code", "energy_above_hull_meV_per_atom": 74, "magnetic_order": "none"}, "notes_on_the_results": {"notes": ["Within 1.5 eV of the Fermi level the density of states, per eV and atom and averaged over about 0.1 eV, is highest (0.50) at +1.15 eV. Within 1.5 eV of the Fermi level it is lowest (0.28) at −0.85 eV."]}, "run_times": {"this_property": ["Our DFT code, r²SCAN single point with density of states (12 atoms, 243 k-points, 1,536-point k-mesh for the density of states): 20 s on 16 vCPUs (AMD EPYC)."]}}